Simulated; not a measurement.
{"formula": "Cs2RbCdH5", "space_group": "I4/mcm", "property": "band gap", "method": {"name": "HSE06, without phonons or spin–orbit coupling, but for the values that name the coupling", "program": "dft", "known_error": "In our tests on 150 semiconductors to which it gave 1 to 4 eV, HSE06 missed the measured gap by 0.3 eV on average, and was up to about 1 eV too narrow in ionic ones."}, "values": {"band_gap_eV": 3.49, "gap_type": "direct", "valence_top_at": "Γ", "conduction_bottom_at": "Γ", "least_direct_gap_eV": 3.49, "band_gap_with_spin_orbit_eV": 3.49}, "structure": {"cell": {"a": 8.285, "c": 12.566}, "sites": [["Cs", "8h", 0.1792, 0.6792, 0], ["Rb", "4a", 0, 0, 0.25], ["Cd", "4b", 0, 0.5, 0.25], ["H", "4c", 0, 0, 0], ["H", "16l", 0.1263, 0.6263, 0.336]], "relaxed_in": "r²SCAN", "starting_structure": "a calculated one from the Alexandria database"}, "ground_state": {"method": "r²SCAN", "program": "dft", "energy_above_hull_meV_per_atom": 15, "band_gap_eV": 2.96, "magnetic_order": "none"}, "notes_on_the_results": {"notes": ["Spin–orbit coupling doesn't change the gap in r²SCAN on this structure, and so is taken not to change HSE06's."]}, "run_times": {"this_property": ["HSE06 single point with band energies (18 atoms, 3×3×3 k-mesh, bands at 2 k-points): 19 s on 16 vCPUs (Intel Xeon).", "r²SCAN+SOC single point with band energies (18 atoms, 3×3×3 k-mesh, with a search for the band edges over many further k-points): 16 s on 16 vCPUs (Intel Xeon).", "Together these used 9.3 vCPU-minutes.", "Of these, the runs added for a study of the band edges with spin–orbit coupling (methods run: r²SCAN+SOC) used 4.3 vCPU-minutes.", "A calculation may also rest on runs that weren't added for it."]}}